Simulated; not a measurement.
{"material": "PdH on Si(110)", "family": "metallic compounds on silicon and germanium", "design": {"semiconductor": "Si", "face": "(110)", "contact": "PdH"}, "name": "PdH on Si(110)", "semiconductor": "Si", "semiconductor_face": "(110)", "contact": "PdH", "contact_structure": "relaxed from COD 1539199", "contact_space_group": "Fm-3m", "spin": "none, so any magnetic order is left out", "terminating_element": null, "segregated_element": null, "method": "Periodic cells of alternating semiconductor and contact, each with two interfaces and its own orientation of the contact, which takes the strain. The learned potential PET-MAD chose each cell's endings and arrangement. Our DFT code then relaxed all but the semiconductor's middle in r²SCAN (PAW, 480 eV). That build's own runs of the bulk crystals set its energies and levels against tables of the crystals' lattices, energies of formation and HSE06 band edges. Those tables and the comparison with measurements were made beforehand, with older builds of our DFT code. The potential searched cell 1 twice, on slabs with 6 and with 12 Å of the contact, and the first structure was kept unless the second was over 0.02 J/m² lower by that potential. A barrier joins r²SCAN's Fermi level to the bulk's HSE06 band edges through the electrostatic potential in that middle, with spin–orbit coupling in the valence edge. It and the interface energy are means of the cell's two interfaces. The interface energy is against the bulk semiconductor and the strained contact, whose strain energy is the learned potential's, at the chemical potentials given, which are in the middle of any range that is left free, and against the pure element for any added atoms. That with no reservoir has each cell at the potentials that favour it least, of those that the two crystals allow. A relaxation has settled once its forces are under 0.12 eV/Å and the next step promises under 0.03 eV, or once they are under 0.35 eV/Å and two steps have gained under 0.03 eV.", "check_against_measurements": {"summary": "This method failed its comparison with measurements on such contacts. Against published barriers of 12 compound contacts on Si and Ge, half of them sputtered nitrides and most with one reading, it was 0.30 eV off (root mean square). The difference between two contacts was 0.36 eV off, which is worse than the 0.26 eV of predicting none, and had the right sign in only 7 of 18 pairs that differ by 0.2 eV or more. Three of the nitrides, including the worst miss, had an amorphous layer at the interface, which the calculation lacks, but it fails without them too. SiGe and interface energies are unchecked. So these values are this method's, and aren't known to be a real contact's.", "properties": {}}, "notes": ["every interface is clean and at 0 K; the search lets the outer 3 to 4 Å of each crystal mix, which for a reactive metal can take up most or all of the contact, as that may be only 11 Å thick", "the search is short and can miss the lowest arrangement, and the barriers have no image lowering or band bending", "the k-mesh is shifted to leave out the zone's centre, so states at a band's very edge aren't sampled; a negative barrier means that the Fermi level lies in the band, and its size is rough", "VASP supplied the band edges' small steps from the k-mesh to the true extrema, and the spin–orbit shift"], "caution": "Some of these results are doubtful; see the notes after them.", "electron_barrier_eV": 0.72, "hole_barrier_eV": 0.4, "hse06_band_gap_eV": 1.12, "interface_energy_J_per_m2": -1.57, "interface_energy_with_no_reservoir_J_per_m2": -1.47, "values_are": "means over the cells", "cells_without_a_result": 0, "barrier_standard_error_eV": 0.15, "barrier_standard_error_is": "from the difference between a cell's two interfaces", "chemical_potentials_against_the_elements_eV": {"Si": 0.0, "Pd": -0.07, "H": -0.07}, "cells": [{"contact_face": "(110)", "contact_strains_percent": [-6.2, -6.2], "area_angstrom2": 41.8, "formula": "H25Pd34Si53", "electron_barrier_eV": 0.73, "hole_barrier_eV": 0.39, "interface_energy_J_per_m2": -2.05, "rough_electron_barriers_at_the_semiconductors_upper_and_lower_faces_from_the_field_in_its_middle_eV": [1.03, 0.43], "k_mesh": [4, 4, 1], "largest_force_eV_per_angstrom": 0.05, "relaxation_settled": true, "thickest_mixed_layer_angstrom": 4.4, "contact_atoms": 59, "contact_atoms_over_3.6_angstrom_from_the_semiconductors": 19, "structure_from_the_learned_potential": {"lattice_angstrom": [[3.846, 5.44, 0.0], [-3.846, 5.44, 0.0], [0.992, -2.679, 38.927]], "species": ["H", "H", "H", "H", "H", "Pd", "H", "Pd", "H", "Pd", "Pd", "H", "Si", "H", "Pd", "Pd", "Si", "Si", "Pd", "Pd", "Si", "Pd", "Pd", "Pd", "Pd", "Pd", "Si", "Si", "Si", "Si", "Si", "Si", "Si", "Si", "Si", "Si", "Si", "Si", "Si", "Si", "Si", "Si", "Si", "Si", "Si", "Si", "Si", "Si", "Si", "Si", "Si", "Si", "Si", "Si", "Si", "Si", "Si", "Si", "Si", "Si", "Si", "Si", "Si", "Si", "Si", "Si", "Si", "Si", "Si", "Si", "Pd", "Si", "Pd", "Pd", "Si", "Si", "Pd", "Pd", "Pd", "Pd", "Si", "Si", "Pd", "Pd", "H", "Pd", "H", "H", "H", "Pd", "Pd", "Pd", "H", "H", "H", "H", "Pd", "H", "Pd", "H", "Pd", "H", "Pd", "H", "Pd", "H", "Pd", "H", "Pd", "H", "Pd", "H"], "cartesian_positions_angstrom": [[-0.374, 3.065, -17.329], [-0.014, 8.375, -17.205], [0.011, 5.573, -17.296], [3.498, 5.424, -16.999], [-2.464, 6.845, -17.173], [1.736, 5.688, -16.588], [-1.759, 6.782, -16.681], [-0.2, 7.523, -15.577], [1.395, 4.091, -15.747], [-3.222, 6.413, -15.609], [-0.396, 3.716, -15.542], [-1.895, 4.639, -15.51], [2.127, 7.238, -14.752], [-0.184, 9.242, -15.027], [2.128, 4.156, -14.095], [1.253, 9.518, -13.938], [-1.878, 7.087, -13.708], [-0.187, 4.421, -13.201], [-0.271, 0.944, -13.038], [0.419, 6.721, -13.047], [-0.174, 9.432, -11.999], [-1.878, 5.682, -11.346], [1.338, 3.008, -11.743], [-1.492, 3.044, -11.613], [1.847, 5.554, -11.008], [-0.054, 7.682, -10.349], [-0.099, 4.526, -10.105], [-2.565, 7.266, -9.692], [-3.775, 5.141, -9.787], [2.571, 7.265, -9.629], [-0.016, 4.125, -7.712], [0.033, 9.468, -7.724], [1.896, 2.754, -7.643], [-1.872, 2.716, -7.576], [-1.934, 6.796, -5.762], [1.942, 6.762, -5.724], [-3.835, 5.417, -5.788], [-0.004, 5.47, -5.782], [-0.0, 9.519, -3.846], [-0.0, 4.08, -3.846], [1.923, 2.72, -3.846], [-1.923, 2.72, -3.846], [-1.923, 6.8, -1.923], [1.923, 6.8, -1.923], [-3.846, 5.44, -1.923], [0.0, 5.44, -1.923], [-0.0, 9.519, -0.0], [-0.0, 4.08, -0.0], [-1.923, 8.159, 0.0], [-1.923, 2.72, 0.0], [-1.923, 6.8, 1.923], [1.923, 6.8, 1.923], [-3.846, 5.44, 1.923], [0.0, 5.44, 1.923], [0.0, 9.519, 3.846], [0.0, 4.08, 3.846], [-1.923, 8.159, 3.846], [-1.923, 2.72, 3.846], [-1.927, 6.796, 5.769], [1.918, 6.788, 5.75], [-3.849, 5.432, 5.784], [-0.008, 5.428, 5.794], [-1.934, 2.714, 7.65], [1.916, 2.725, 7.689], [-0.006, 9.508, 7.721], [-0.009, 4.068, 7.745], [1.91, 6.763, 9.522], [-1.922, 6.788, 9.592], [-0.004, 10.821, 9.686], [-0.002, 5.364, 9.734], [1.85, 3.272, 11.199], [-1.964, 2.745, 11.399], [0.444, 10.012, 11.916], [-0.484, 4.631, 12.015], [-1.933, 6.621, 12.15], [1.949, 5.228, 12.645], [-0.409, 1.696, 12.824], [0.371, 7.169, 13.112], [1.79, 3.103, 14.076], [-2.104, 5.605, 14.315], [0.306, 9.113, 14.594], [0.191, 4.993, 14.554], [2.643, 5.543, 15.047], [-1.232, 3.074, 15.053], [-0.103, 1.554, 15.131], [0.076, 7.013, 15.974], [1.56, 2.957, 15.886], [1.019, 7.985, 17.11], [1.192, 6.03, 17.112], [0.881, 1.542, 16.618], [0.697, 4.332, 16.782], [0.818, 9.642, 16.909], [-1.14, 4.318, 17.392], [-1.234, 6.993, 17.378], [2.876, 4.264, 17.375], [-0.624, 1.766, 17.532], [-1.068, 5.701, 18.649], [0.553, 8.387, 19.374], [-1.214, 8.412, 18.606], [-3.556, 5.679, 19.272], [2.576, 5.745, 18.316], [0.8, 3.067, 19.167], [-1.117, 2.997, 18.713], [0.973, 5.746, 19.348], [0.662, 1.642, 20.374], [2.749, 4.267, 21.034], [1.011, 4.366, 20.497], [-1.141, 1.92, 20.298], [0.916, 7.09, 20.552], [-1.445, 4.43, 19.782], [-3.244, 4.373, 20.451], [-1.326, 6.991, 19.815]]}, "structure_relaxed_in_r2scan": {"lattice_angstrom": [[3.846, 5.44, 0.0], [-3.846, 5.44, 0.0], [0.924, -2.704, 38.893]], "species": ["H", "H", "H", "H", "H", "Pd", "H", "Pd", "H", "Pd", "Pd", "H", "Si", "H", "Pd", "Pd", "Si", "Si", "Pd", "Pd", "Si", "Pd", "Pd", "Pd", "Pd", "Pd", "Si", "Si", "Si", "Si", "Si", "Si", "Si", "Si", "Si", "Si", "Si", "Si", "Si", "Si", "Si", "Si", "Si", "Si", "Si", "Si", "Si", "Si", "Si", "Si", "Si", "Si", "Si", "Si", "Si", "Si", "Si", "Si", "Si", "Si", "Si", "Si", "Si", "Si", "Si", "Si", "Si", "Si", "Si", "Si", "Pd", "Si", "Pd", "Pd", "Si", "Si", "Pd", "Pd", "Pd", "Pd", "Si", "Si", "Pd", "Pd", "H", "Pd", "H", "H", "H", "Pd", "Pd", "Pd", "H", "H", "H", "H", "Pd", "H", "Pd", "H", "Pd", "H", "Pd", "H", "Pd", "H", "Pd", "H", "Pd", "H", "Pd", "H"], "cartesian_positions_angstrom": [[-0.399, 3.113, -17.329], [-0.05, 8.351, -17.23], [0.041, 5.654, -17.271], [3.501, 5.467, -17.01], [-2.478, 6.86, -17.108], [1.748, 5.682, -16.585], [-1.752, 6.784, -16.59], [-0.274, 7.471, -15.585], [1.415, 4.078, -15.768], [-3.256, 6.424, -15.598], [-0.359, 3.733, -15.542], [-1.898, 4.506, -15.55], [2.118, 7.201, -14.76], [-0.201, 9.151, -15.045], [2.1, 4.147, -14.105], [1.252, 9.447, -13.988], [-1.931, 7.09, -13.679], [-0.205, 4.442, -13.213], [-0.303, 0.929, -13.0], [0.412, 6.745, -13.031], [-0.228, 9.444, -12.085], [-1.854, 5.736, -11.341], [1.318, 3.043, -11.699], [-1.501, 3.098, -11.56], [1.833, 5.577, -10.98], [-0.082, 7.775, -10.376], [-0.121, 4.665, -10.047], [-2.579, 7.262, -9.677], [-3.748, 5.041, -9.881], [2.631, 7.26, -9.62], [-0.026, 4.136, -7.681], [0.049, 9.447, -7.757], [1.892, 2.761, -7.627], [-1.853, 2.698, -7.552], [-1.938, 6.798, -5.749], [1.947, 6.75, -5.707], [-3.827, 5.398, -5.803], [-0.008, 5.476, -5.765], [0.0, 9.519, -3.846], [0.0, 4.08, -3.846], [1.923, 2.72, -3.846], [-1.923, 2.72, -3.846], [-1.923, 6.8, -1.923], [1.923, 6.8, -1.923], [-3.846, 5.44, -1.923], [0.0, 5.44, -1.923], [0.0, 9.519, 0.0], [0.0, 4.08, 0.0], [-1.923, 8.159, 0.0], [-1.923, 2.72, 0.0], [-1.923, 6.8, 1.923], [1.923, 6.8, 1.923], [-3.846, 5.44, 1.923], [0.0, 5.44, 1.923], [0.0, 9.519, 3.846], [0.0, 4.08, 3.846], [-1.923, 8.159, 3.846], [-1.923, 2.72, 3.846], [-1.944, 6.796, 5.761], [1.9, 6.788, 5.743], [-3.866, 5.435, 5.783], [-0.025, 5.43, 5.795], [-1.966, 2.716, 7.632], [1.886, 2.737, 7.661], [-0.038, 9.51, 7.709], [-0.043, 4.067, 7.734], [1.86, 6.77, 9.511], [-1.972, 6.783, 9.549], [-0.052, 10.843, 9.666], [-0.068, 5.382, 9.711], [1.852, 3.316, 11.153], [-1.991, 2.763, 11.379], [0.412, 10.002, 11.91], [-0.513, 4.62, 12.028], [-1.91, 6.654, 12.091], [1.931, 5.223, 12.638], [-0.413, 1.68, 12.752], [0.397, 7.175, 13.126], [1.804, 3.117, 13.997], [-2.13, 5.682, 14.259], [0.294, 9.15, 14.573], [0.186, 5.034, 14.521], [2.646, 5.58, 15.013], [-1.222, 3.119, 14.897], [-0.423, 1.643, 15.552], [0.103, 7.03, 15.98], [1.604, 2.86, 15.742], [1.11, 7.987, 17.053], [1.295, 5.911, 17.075], [0.933, 1.552, 16.604], [0.686, 4.33, 16.731], [0.92, 9.633, 16.858], [-1.052, 4.314, 17.517], [-1.188, 6.98, 17.41], [3.006, 4.253, 17.398], [-0.503, 1.778, 17.668], [-1.102, 5.683, 18.666], [0.677, 8.421, 19.37], [-1.124, 8.404, 18.577], [-3.47, 5.64, 19.316], [2.678, 5.728, 18.303], [0.959, 3.076, 19.188], [-1.176, 2.979, 18.803], [1.014, 5.763, 19.321], [0.718, 1.648, 20.349], [2.736, 4.248, 20.98], [1.052, 4.366, 20.443], [-1.141, 1.881, 20.22], [0.805, 7.061, 20.49], [-1.355, 4.415, 19.854], [-3.222, 4.37, 20.53], [-1.18, 7.004, 19.845]]}}, {"contact_face": "(111)", "contact_strains_percent": [5.5, -1.0], "area_angstrom2": 83.7, "formula": "H55Pd70Si120", "electron_barrier_eV": 0.7, "hole_barrier_eV": 0.42, "interface_energy_J_per_m2": -1.09, "k_mesh": [4, 4, 1], "largest_force_eV_per_angstrom": 0.062, "relaxation_settled": true, "thickest_mixed_layer_angstrom": 2.8, "contact_atoms": 125, "contact_atoms_over_3.6_angstrom_from_the_semiconductors": 75, "structure_from_the_learned_potential": {"lattice_angstrom": [[7.693, 0.0, 0.0], [0.0, 10.879, 0.0], [-0.44, -2.329, 42.908]], "species": ["Pd", "Pd", "Pd", "Pd", "Pd", "Pd", "Pd", "Pd", "Pd", "Pd", "Pd", "H", "H", "H", "H", "H", "H", "H", "H", "H", "H", "H", "Pd", "Pd", "Pd", "Pd", "Pd", "Si", "Pd", "Pd", "Pd", "Pd", "Pd", "Si", "Si", "Si", "Si", "Si", "Si", "Si", "Pd", "Pd", "Pd", "Si", "Si", "Si", "Si", "Si", "Si", "Si", "Si", "Si", "Si", "Si", "Si", "Si", "Si", "Si", "Si", "Si", "Si", "Si", "Si", "Si", "Si", "Si", "Si", "Si", "Si", "Si", "Si", "Si", "Si", "Si", "Si", "Si", "Si", "Si", "Si", "Si", "Si", "Si", "Si", "Si", "Si", "Si", "Si", "Si", "Si", "Si", "Si", "Si", "Si", "Si", "Si", "Si", "Si", "Si", "Si", "Si", "Si", "Si", "Si", "Si", "Si", "Si", "Si", "Si", "Si", "Si", "Si", "Si", "Si", "Si", "Si", "Si", "Si", "Si", "Si", "Si", "Si", "Si", "Si", "Si", "Si", "Si", "Si", "Si", "Si", "Si", "Si", "Si", "Si", "Si", "Si", "Si", "Si", "Si", "Si", "Si", "Si", "Si", "Si", "Si", "Si", "Si", "Si", "Pd", "Pd", "Pd", "Pd", "Si", "Si", "Si", "Si", "Si", "Si", "Si", "Pd", "Pd", "Si", "Pd", "Pd", "Pd", "Pd", "Pd", "Pd", "Pd", "H", "H", "H", "H", "H", "H", "H", "H", "H", "H", "H", "Pd", "Pd", "Pd", "Pd", "Pd", "Pd", "Pd", "Pd", "Pd", "Pd", "Pd", "H", "H", "H", "H", "H", "H", "H", "H", "H", "H", "H", "Pd", "Pd", "Pd", "Pd", "Pd", "Pd", "Pd", "Pd", "Pd", "Pd", "Pd", "H", "H", "H", "H", "H", "H", "H", "H", "H", "H", "H", "Pd", "Pd", "Pd", "Pd", "Pd", "Pd", "Pd", "Pd", "Pd", "Pd", "Pd", "H", "H", "H", "H", "H", "H", "H", "H", "H", "H", "H"], "cartesian_positions_angstrom": [[4.321, 1.84, -18.159], [7.082, 2.572, -18.055], [6.21, 10.469, -17.942], [2.162, 3.771, -17.856], [5.015, 4.706, -17.807], [3.511, 9.496, -17.682], [7.788, 5.717, -17.671], [0.743, 8.606, -17.657], [2.876, 6.6, -17.661], [1.671, 0.803, -17.449], [5.676, 7.611, -17.412], [7.467, 0.854, -17.448], [2.854, 2.227, -17.297], [5.42, 3.014, -17.442], [0.362, 3.945, -17.389], [1.807, 9.898, -16.978], [3.958, 7.822, -16.895], [6.09, 5.906, -16.946], [1.201, 6.975, -16.914], [4.821, 10.497, -16.82], [3.325, 4.954, -17.001], [6.779, 8.979, -16.958], [4.037, 0.718, -15.648], [7.216, 0.958, -15.626], [3.645, 3.441, -15.484], [0.283, 3.621, -15.565], [7.664, 7.358, -15.176], [1.817, 1.822, -15.198], [2.03, 5.637, -15.063], [1.642, 9.724, -15.04], [5.769, 5.262, -15.028], [3.921, 7.618, -14.924], [6.026, 9.49, -14.949], [5.779, 2.688, -14.81], [3.878, 9.871, -13.964], [1.841, 7.688, -13.779], [3.844, 5.149, -13.739], [0.1, 5.208, -13.75], [5.881, 7.36, -13.656], [-0.001, 10.649, -13.488], [5.373, 0.915, -13.235], [0.072, 2.214, -13.194], [2.408, 0.786, -13.179], [0.045, 4.158, -11.614], [3.866, 4.092, -11.622], [5.78, 2.688, -11.62], [1.982, 2.651, -11.623], [3.852, 9.56, -11.556], [1.907, 8.204, -11.501], [5.774, 8.152, -11.457], [7.673, 9.535, -11.422], [3.848, 5.408, -9.656], [1.937, 6.774, -9.642], [3.862, 0.057, -9.628], [5.78, 1.421, -9.622], [0.015, 5.423, -9.625], [1.937, 1.41, -9.617], [5.77, 6.754, -9.596], [7.698, 0.068, -9.572], [1.931, 8.163, -7.718], [3.857, 9.528, -7.723], [5.776, 8.159, -7.695], [3.847, 4.087, -7.697], [0.006, 9.529, -7.695], [0.01, 4.073, -7.69], [5.768, 2.736, -7.678], [1.934, 2.725, -7.672], [5.774, 6.803, -5.77], [5.771, 1.358, -5.768], [1.928, 6.811, -5.781], [1.929, 1.354, -5.763], [0.002, -0.002, -5.765], [0.006, 5.448, -5.773], [3.85, -0.008, -5.779], [3.848, 5.448, -5.773], [0.0, 9.519, -3.846], [0.0, 4.08, -3.846], [3.846, 9.519, -3.846], [3.846, 4.08, -3.846], [1.923, 2.72, -3.846], [1.923, 8.159, -3.846], [5.77, 2.72, -3.846], [5.77, 8.159, -3.846], [1.923, 1.36, -1.923], [1.923, 6.8, -1.923], [5.77, 1.36, -1.923], [5.77, 6.8, -1.923], [3.846, 5.44, -1.923], [3.846, 0.0, -1.923], [0.0, 5.44, -1.923], [0.0, 0.0, -1.923], [3.846, 4.08, 0.0], [3.846, 9.519, 0.0], [0.0, 4.08, 0.0], [0.0, 9.519, 0.0], [5.77, 8.159, 0.0], [5.77, 2.72, 0.0], [1.923, 8.159, 0.0], [1.923, 2.72, 0.0], [5.77, 6.8, 1.923], [5.77, 1.36, 1.923], [1.923, 6.8, 1.923], [1.923, 1.36, 1.923], [0.0, 0.0, 1.923], [0.0, 5.44, 1.923], [3.846, 0.0, 1.923], [3.846, 5.44, 1.923], [0.0, 9.519, 3.846], [0.0, 4.08, 3.846], [3.846, 9.519, 3.846], [3.846, 4.08, 3.846], [1.923, 2.72, 3.846], [1.923, 8.159, 3.846], [5.77, 2.72, 3.846], [5.77, 8.159, 3.846], [1.918, 1.343, 5.758], [1.918, 6.81, 5.777], [5.767, 1.353, 5.775], [5.767, 6.803, 5.775], [3.841, 5.446, 5.768], [3.845, -0.009, 5.771], [-0.004, 5.446, 5.763], [-0.008, -0.015, 5.788], [-0.006, 4.068, 7.668], [3.842, 4.066, 7.676], [1.916, 2.719, 7.66], [3.847, 9.521, 7.702], [5.758, 8.147, 7.713], [1.913, 8.165, 7.713], [5.767, 2.714, 7.7], [7.672, 9.52, 7.738], [1.911, 1.347, 9.568], [0.008, 5.399, 9.601], [3.811, 5.391, 9.617], [3.862, 0.029, 9.609], [1.913, 6.769, 9.616], [5.757, 6.737, 9.626], [7.654, 0.021, 9.674], [5.76, 1.431, 9.687], [3.85, 9.507, 11.486], [1.925, 8.145, 11.515], [7.679, 4.06, 11.546], [5.773, 8.132, 11.552], [3.806, 4.048, 11.564], [0.018, 9.532, 11.626], [1.854, 2.454, 11.617], [5.732, 2.659, 11.747], [5.787, 5.55, 12.41], [1.512, 0.607, 13.074], [1.911, 4.281, 13.147], [5.85, 1.043, 13.467], [3.768, 10.645, 13.555], [1.932, 7.211, 13.672], [3.837, 5.456, 13.802], [0.06, 5.562, 13.832], [5.634, 7.532, 13.884], [7.584, 9.907, 14.053], [1.967, 2.139, 14.742], [2.121, 9.574, 15.054], [5.462, 9.601, 15.093], [5.8, 2.735, 15.188], [-0.0, 7.668, 15.102], [5.836, 5.342, 15.259], [3.708, 7.305, 15.268], [0.387, 3.725, 15.418], [3.544, 3.759, 15.441], [7.647, 0.92, 15.516], [3.926, 1.018, 15.602], [1.954, 9.044, 16.918], [4.63, 9.996, 16.946], [6.764, 7.984, 16.927], [6.041, 5.16, 17.098], [2.723, 1.064, 17.132], [1.225, 6.027, 17.144], [3.938, 7.047, 17.162], [3.246, 4.124, 17.269], [0.546, 3.195, 17.254], [7.597, 0.272, 17.274], [5.237, 1.942, 17.356], [6.377, 3.322, 17.541], [0.176, 9.363, 17.493], [2.211, 7.394, 17.745], [5.075, 8.363, 17.687], [7.193, 6.398, 17.68], [5.778, 0.343, 17.765], [2.966, 10.3, 17.836], [4.37, 5.424, 17.852], [1.597, 4.494, 17.978], [3.667, 2.449, 18.017], [0.994, 1.554, 17.986], [5.246, 3.75, 19.469], [2.16, 2.62, 19.195], [7.453, 1.81, 19.558], [5.988, 6.606, 19.337], [3.23, 5.62, 19.443], [0.419, 4.772, 19.512], [6.852, 9.582, 19.077], [3.881, 8.624, 19.261], [1.113, 7.573, 19.382], [4.523, 0.732, 19.39], [1.777, 10.636, 19.344], [4.309, 7.046, 20.218], [1.506, 6.072, 20.377], [6.405, 5.017, 20.112], [4.883, 9.946, 20.204], [2.136, 8.948, 20.282], [7.058, 8.013, 20.078], [5.686, 2.061, 20.146], [2.806, 1.01, 20.313], [7.683, -0.008, 20.16], [3.622, 4.092, 20.362], [0.79, 3.087, 20.352], [5.012, 5.337, 21.884], [2.348, 4.438, 21.751], [7.285, 3.392, 21.798], [5.435, 8.274, 21.075], [2.856, 7.551, 21.437], [7.968, 6.289, 21.858], [6.071, 0.415, 21.077], [3.225, 10.286, 21.106], [0.358, 9.284, 21.102], [4.258, 2.366, 21.585], [1.571, 1.366, 21.827], [3.992, 8.504, 22.634], [1.25, 7.623, 22.843], [6.218, 6.556, 22.62], [4.841, 0.838, 22.506], [1.883, 10.58, 22.685], [6.776, 9.513, 22.538], [5.55, 3.744, 22.722], [2.74, 2.72, 22.703], [7.629, 1.772, 22.681], [3.411, 5.631, 22.81], [0.643, 4.654, 22.78], [4.468, 7.177, 23.858], [1.926, 6.268, 24.016], [6.657, 4.999, 23.499], [5.179, 9.836, 23.433], [2.342, 8.982, 23.49], [7.204, 7.945, 23.427], [5.887, 2.03, 23.453], [3.194, 0.815, 23.546], [7.832, -0.016, 23.342], [3.772, 4.019, 23.627], [1.07, 3.04, 23.784]]}, "structure_relaxed_in_r2scan": {"lattice_angstrom": [[7.693, 0.0, 0.0], [0.0, 10.879, 0.0], [-0.248, -2.398, 42.93]], "species": ["Pd", "Pd", "Pd", "Pd", "Pd", "Pd", "Pd", "Pd", "Pd", "Pd", "Pd", "H", "H", "H", "H", "H", "H", "H", "H", "H", "H", "H", "Pd", "Pd", "Pd", "Pd", "Pd", "Si", "Pd", "Pd", "Pd", "Pd", "Pd", "Si", "Si", "Si", "Si", "Si", "Si", "Si", "Pd", "Pd", "Pd", "Si", "Si", "Si", "Si", "Si", "Si", "Si", "Si", "Si", "Si", "Si", "Si", "Si", "Si", "Si", "Si", "Si", "Si", "Si", "Si", "Si", "Si", "Si", "Si", "Si", "Si", "Si", "Si", "Si", "Si", "Si", "Si", "Si", "Si", "Si", "Si", "Si", "Si", "Si", "Si", "Si", "Si", "Si", "Si", "Si", "Si", "Si", "Si", "Si", "Si", "Si", "Si", "Si", "Si", "Si", "Si", "Si", "Si", "Si", "Si", "Si", "Si", "Si", "Si", "Si", "Si", "Si", "Si", "Si", "Si", "Si", "Si", "Si", "Si", "Si", "Si", "Si", "Si", "Si", "Si", "Si", "Si", "Si", "Si", "Si", "Si", "Si", "Si", "Si", "Si", "Si", "Si", "Si", "Si", "Si", "Si", "Si", "Si", "Si", "Si", "Si", "Si", "Si", "Si", "Pd", "Pd", "Pd", "Pd", "Si", "Si", "Si", "Si", "Si", "Si", "Si", "Pd", "Pd", "Si", "Pd", "Pd", "Pd", "Pd", "Pd", "Pd", "Pd", "H", "H", "H", "H", "H", "H", "H", "H", "H", "H", "H", "Pd", "Pd", "Pd", "Pd", "Pd", "Pd", "Pd", "Pd", "Pd", "Pd", "Pd", "H", "H", "H", "H", "H", "H", "H", "H", "H", "H", "H", "Pd", "Pd", "Pd", "Pd", "Pd", "Pd", "Pd", "Pd", "Pd", "Pd", "Pd", "H", "H", "H", "H", "H", "H", "H", "H", "H", "H", "H", "Pd", "Pd", "Pd", "Pd", "Pd", "Pd", "Pd", "Pd", "Pd", "Pd", "Pd", "H", "H", "H", "H", "H", "H", "H", "H", "H", "H", "H"], "cartesian_positions_angstrom": [[4.32, 1.883, -18.164], [7.092, 2.533, -18.106], [6.135, 10.507, -18.027], [2.172, 3.785, -17.899], [4.995, 4.727, -17.87], [3.424, 9.469, -17.716], [7.755, 5.682, -17.68], [0.673, 8.61, -17.672], [2.815, 6.598, -17.713], [1.69, 0.861, -17.433], [5.638, 7.614, -17.421], [7.435, 0.836, -17.472], [2.908, 2.299, -17.228], [5.464, 3.068, -17.52], [0.351, 3.893, -17.453], [1.771, 9.944, -16.999], [3.908, 7.837, -16.954], [6.06, 5.917, -17.009], [0.999, 7.022, -16.92], [4.698, 10.49, -16.948], [3.331, 4.965, -17.097], [6.694, 9.035, -17.079], [4.106, 0.704, -15.681], [7.193, 0.914, -15.671], [3.609, 3.396, -15.444], [0.302, 3.591, -15.598], [7.671, 7.294, -15.135], [1.811, 1.749, -15.152], [2.069, 5.62, -15.021], [1.667, 9.73, -15.094], [5.748, 5.245, -15.044], [3.932, 7.638, -14.997], [6.069, 9.453, -14.933], [5.766, 2.613, -14.841], [3.915, 9.858, -14.014], [1.872, 7.701, -13.8], [3.86, 5.051, -13.71], [0.105, 5.137, -13.776], [5.837, 7.329, -13.663], [0.034, 10.616, -13.509], [5.399, 0.869, -13.226], [0.127, 2.178, -13.227], [2.471, 0.736, -13.147], [0.051, 4.143, -11.622], [3.87, 4.027, -11.596], [5.812, 2.67, -11.636], [1.964, 2.625, -11.609], [3.866, 9.581, -11.543], [1.925, 8.215, -11.505], [5.768, 8.145, -11.46], [7.672, 9.533, -11.425], [3.852, 5.393, -9.659], [1.944, 6.77, -9.651], [3.873, 0.062, -9.617], [5.791, 1.426, -9.628], [0.022, 5.419, -9.634], [1.938, 1.402, -9.607], [5.772, 6.744, -9.599], [7.699, 0.058, -9.567], [1.939, 8.159, -7.727], [3.862, 9.528, -7.723], [5.778, 8.151, -7.699], [3.849, 4.085, -7.696], [0.009, 9.519, -7.695], [0.016, 4.076, -7.694], [5.776, 2.735, -7.681], [1.936, 2.721, -7.669], [5.774, 6.804, -5.77], [5.775, 1.358, -5.77], [1.931, 6.812, -5.784], [1.93, 1.352, -5.762], [0.005, -0.007, -5.767], [0.009, 5.448, -5.775], [3.854, -0.009, -5.778], [3.85, 5.446, -5.774], [0.0, 9.519, -3.846], [0.0, 4.08, -3.846], [3.846, 9.519, -3.846], [3.846, 4.08, -3.846], [1.923, 2.72, -3.846], [1.923, 8.159, -3.846], [5.77, 2.72, -3.846], [5.77, 8.159, -3.846], [1.923, 1.36, -1.923], [1.923, 6.8, -1.923], [5.77, 1.36, -1.923], [5.77, 6.8, -1.923], [3.846, 5.44, -1.923], [3.846, 0.0, -1.923], [0.0, 5.44, -1.923], [0.0, 0.0, -1.923], [3.846, 4.08, 0.0], [3.846, 9.519, 0.0], [0.0, 4.08, 0.0], [0.0, 9.519, 0.0], [5.77, 8.159, 0.0], [5.77, 2.72, 0.0], [1.923, 8.159, 0.0], [1.923, 2.72, 0.0], [5.77, 6.8, 1.923], [5.77, 1.36, 1.923], [1.923, 6.8, 1.923], [1.923, 1.36, 1.923], [0.0, 0.0, 1.923], [0.0, 5.44, 1.923], [3.846, 0.0, 1.923], [3.846, 5.44, 1.923], [0.0, 9.519, 3.846], [0.0, 4.08, 3.846], [3.846, 9.519, 3.846], [3.846, 4.08, 3.846], [1.923, 2.72, 3.846], [1.923, 8.159, 3.846], [5.77, 2.72, 3.846], [5.77, 8.159, 3.846], [1.916, 1.34, 5.755], [1.917, 6.813, 5.783], [5.767, 1.354, 5.776], [5.762, 6.805, 5.775], [3.838, 5.446, 5.768], [3.846, -0.012, 5.773], [-0.005, 5.451, 5.761], [-0.011, -0.018, 5.786], [-0.012, 4.077, 7.665], [3.837, 4.069, 7.675], [1.908, 2.726, 7.65], [3.84, 9.516, 7.705], [5.754, 8.137, 7.721], [1.908, 8.155, 7.731], [5.763, 2.718, 7.7], [7.667, 9.515, 7.734], [1.892, 1.355, 9.548], [0.001, 5.384, 9.619], [3.807, 5.379, 9.627], [3.85, 0.046, 9.592], [1.907, 6.758, 9.642], [5.751, 6.734, 9.642], [7.642, 0.019, 9.656], [5.755, 1.432, 9.679], [3.836, 9.54, 11.473], [1.913, 8.17, 11.519], [7.671, 4.026, 11.545], [5.756, 8.161, 11.543], [3.807, 4.014, 11.553], [0.008, 9.562, 11.616], [1.843, 2.398, 11.632], [5.729, 2.628, 11.753], [5.815, 5.58, 12.389], [1.414, 0.58, 13.12], [1.908, 4.247, 13.121], [5.796, 1.041, 13.494], [3.694, 10.646, 13.561], [1.832, 7.402, 13.738], [3.868, 5.361, 13.778], [0.087, 5.58, 13.83], [5.513, 7.554, 13.866], [7.478, 9.956, 14.105], [1.923, 2.16, 14.723], [2.084, 9.531, 15.084], [5.331, 9.593, 15.104], [5.773, 2.735, 15.159], [-0.136, 7.717, 15.103], [5.832, 5.333, 15.23], [3.618, 7.166, 15.269], [0.414, 3.777, 15.446], [3.47, 3.816, 15.51], [7.621, 0.968, 15.554], [3.829, 1.043, 15.612], [1.922, 9.088, 16.989], [4.648, 10.027, 16.981], [6.76, 8.066, 16.952], [6.016, 5.193, 17.071], [2.749, 1.105, 17.225], [1.209, 6.063, 17.207], [3.908, 7.091, 17.153], [3.212, 4.167, 17.329], [0.457, 3.237, 17.283], [7.595, 0.348, 17.306], [5.141, 1.975, 17.357], [6.31, 3.329, 17.485], [0.165, 9.411, 17.481], [2.191, 7.428, 17.803], [5.043, 8.394, 17.699], [7.15, 6.425, 17.639], [5.747, 0.382, 17.733], [2.938, 10.341, 17.932], [4.337, 5.469, 17.841], [1.55, 4.516, 18.024], [3.62, 2.477, 18.081], [0.942, 1.609, 18.056], [5.28, 3.706, 19.393], [2.008, 2.837, 18.99], [7.491, 1.85, 19.646], [5.992, 6.624, 19.306], [3.378, 5.651, 19.435], [0.487, 4.801, 19.63], [6.921, 9.563, 19.03], [3.849, 8.653, 19.26], [1.129, 7.559, 19.417], [4.621, 0.614, 19.258], [1.729, 10.836, 19.248], [4.384, 7.061, 20.208], [1.558, 6.071, 20.448], [6.439, 4.997, 20.022], [4.914, 9.95, 20.206], [2.186, 8.918, 20.358], [7.118, 7.996, 20.023], [5.731, 2.047, 20.113], [2.836, 1.01, 20.396], [7.72, -0.029, 20.155], [3.699, 4.125, 20.369], [0.837, 3.115, 20.437], [5.058, 5.304, 21.78], [2.336, 4.62, 21.588], [7.43, 3.394, 21.886], [5.479, 8.284, 21.162], [2.837, 7.583, 21.574], [8.042, 6.268, 21.914], [6.082, 0.32, 21.071], [3.202, 10.257, 21.188], [0.382, 9.25, 21.059], [4.032, 2.204, 21.357], [1.65, 1.433, 21.872], [4.057, 8.486, 22.622], [1.296, 7.625, 22.903], [6.286, 6.534, 22.524], [4.897, 0.83, 22.485], [1.956, 10.539, 22.746], [6.813, 9.478, 22.477], [5.652, 3.746, 22.674], [2.822, 2.728, 22.679], [7.677, 1.717, 22.678], [3.504, 5.626, 22.785], [0.715, 4.681, 22.836], [4.425, 7.092, 23.778], [1.945, 6.118, 24.096], [6.709, 5.01, 23.473], [5.328, 9.646, 23.581], [2.191, 9.005, 23.686], [7.221, 7.895, 23.408], [5.926, 2.032, 23.406], [3.356, 0.772, 23.65], [7.892, -0.057, 23.211], [3.855, 3.99, 23.551], [1.393, 3.102, 24.257]]}}], "notes_on_the_results": {"notes": ["in cell 1 part of the thin contact has sheared or left its crystal's sites, and the interface energy includes what that gained", "at hole barriers under 0.25 eV the Fermi level is inside r²SCAN's own valence band, whose holes may hold the barrier up", "in all of its cells the two crystals have mixed, so the interface isn't abrupt: the barrier there is that of the mixed layer found, and not of the contact's own crystal and face, and the interface energy includes the heat of that reaction, as far as this thin cell and short search let it go", "the search could add or remove atoms at the chemical potentials given, as if from a reservoir, and the interface energy includes what that gained; had the two crystals been their only source, with pure elements left over, the same cells would give −1.47 J/m², or less if those elements reacted in turn"]}, "run_times": ["structure search with the learned potential PET-MAD, 8 runs (117 to 285 atoms): 737 to 2,034 s each on 16 vCPUs (AMD EPYC).", "r²SCAN relaxation in our DFT code (245 atoms): 529 s on 16 vCPUs (AMD EPYC).", "r²SCAN single point in our DFT code (245 atoms): 927 s on 60 vCPUs (AMD EPYC).", "structure search with the learned potential PET-MAD, 2 runs (112 to 191 atoms): 949 to 1,314 s each on 16 vCPUs (AMD EPYC).", "r²SCAN relaxation of a contact's cell in our DFT code (112 atoms): 158 s on 16 vCPUs (Intel Xeon).", "r²SCAN single point of a contact's cell in our DFT code (112 atoms): 49 s on 16 vCPUs (AMD EPYC).", "r²SCAN single point of the bulk semiconductor in our DFT code (2 atoms): 3 s on 16 vCPUs (AMD EPYC).", "r²SCAN single points of the bulk references in our DFT code (2 atoms): 4 s on 16 vCPUs (AMD EPYC).", "r²SCAN single points of the bulk references in our DFT code, 3 runs (1 to 2 atoms): 3 to 7 s each on 8 vCPUs (AMD EPYC, Intel Xeon)."]}